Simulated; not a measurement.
{"formula": "KGd(CO3)2", "space_group": "C2/c", "property": "refractive index and optical absorption", "method": {"name": "r²SCAN by independent particles, moved to HSE06's gap, without excitons, local fields, phonons or spin–orbit coupling", "program": "dft", "known_error": "We have no test on magnets, and in our tests on 54 other crystals with direct gaps over 1.2 eV, it missed the refractive index measured below the gap by 3% on average."}, "notes": ["The onsets share the error of HSE06's gap. In our tests on 19 crystals other than halides to which it gave over 6 eV, HSE06 missed the measured gap, mostly an edge of absorption, by 0.65 eV on average, and was usually too narrow.", "Coordinates of k are in the reciprocal axes of the conventional cell.", "The remaining notes are on the crystal's structure and ground state.", "The gap in r²SCAN is typically 20 to 30% too narrow, by our tests.", "r²SCAN can choose the wrong magnetic order, or give one to a crystal that really has none."], "caution": "The crystal's structure or ground state is in some doubt; see the notes after the results.", "values": {"refractive_index_at_long_wavelengths": 1.64, "electronic_permittivity": 2.68, "refractive_index_at_589_nm": 1.65, "refractive_index_at_589_nm_by_polarisation": {"at 25° from c": 1.57, "at 46° from a": 1.69, "along b": 1.69}, "birefringence_at_long_wavelengths": 0.12, "birefringence_at_589_nm": 0.125, "abbe_number": 63, "onset_of_direct_absorption_at_1_per_μm_eV": 6.23, "onset_above_band_gap_eV": 0.09, "onset_of_direct_absorption_at_10_per_μm_eV": 7.45, "direct_absorption_at_589_nm_per_μm": 0, "efficiency_of_an_ideal_solar_cell_0.5_μm_thick_by_direct_absorption_percent": 0.0}, "structure": {"cell": {"a": 8.458, "b": 9.683, "c": 6.962, "beta": 110.51}, "sites": [["K", "4e", 0, 0.1261, 0.25], ["Gd", "4e", 0, 0.5967, 0.25], ["C", "8f", 0.233, 0.3777, 0.2598], ["O", "8f", 0.0879, 0.3834, 0.1094], ["O", "8f", 0.173, 0.2277, 0.7151], ["O", "8f", 0.229, 0.0192, 0.6171]], "relaxed_in": "r²SCAN", "starting_structure": "a calculated one from the Materials Project"}, "ground_state": {"method": "r²SCAN", "program": "dft", "energy_above_hull_meV_per_atom": 0, "magnetic_order": "antiferromagnetic", "kind_of_order_is_decided_in_this_method": false}, "notes_on_the_results": {"notes": ["Every transition is moved up by 1.73 eV, which makes the least direct gap 6.15 eV, as in HSE06. That is also its band gap.", "The transition across r²SCAN's least direct gap, at the zone-boundary point k = (0, 1, 0), is weak: its Kane energy 2|p|²/m is 0.01 eV, as a mean over polarisations. That is summed over the 2 transitions within about 0.03 eV of the lowest. The first transition at that point whose mean Kane energy is 1 eV or more lies 1.92 eV higher.", "The polarisations' onsets lie close together: their spread, from where one reaches 1 per μm to where all do, is 0.06 eV.", "Up to 13 eV, the mean ε₂, smoothed, has peaks of 0.28 at 6.9 eV and 3.5 at 9.5 eV.", "In a magnet one shift for all transitions is crude, and those within an ion's own shell, which colour many such crystals, are missing. Local fields, which are strong in a molecule or a molecular ion, would lower the index most along its bonds, and can halve the birefringence, though they hardly changed a carbonate's. r²SCAN misplaces the f levels of Gd, so the transitions from or to them are unreliable.", "The remaining notes are on the crystal's structure and ground state.", "The magnetic order is undecided, since the lowest states are too close to rank with confidence."]}, "run_times": {"this_property": ["HSE06 single point with band energies (20 atoms, 3×3×3 k-mesh, bands at 6 k-points, spin-polarised): 50 s on 16 vCPUs (AMD EPYC).", "r²SCAN single point with independent-particle optics, 2 runs (20 atoms, 160 k-points, spin-polarised): 62 s (1 k-point for the optics, 59 empty bands) and 11 min (83 empty bands) on 16 vCPUs (AMD EPYC).", "Together these used 3.5 vCPU-hours."]}}